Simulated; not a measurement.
{"formula": "MnZn13", "space_group": "C2/m", "property": "orbital make-up of the electronic states", "method": {"name": "r²SCAN, with Löwdin's projections of the states", "program": "our DFT code", "known_error": "In our tests on 61 crystals, our DFT code and VASP agreed within 0.05 eV on a centre and 1 point on a share nine times in ten, but another choice of orbitals often changes a share by 10 to 60% of itself, and typically moves a centre by 0.1 eV, or by 0.3 for an early metal's d and 0.7 for a metal's p."}, "notes": ["Our DFT code projects the states on free atoms' orbitals, made orthogonal by Löwdin's method, and our own script averages over energy, so counts and shares are approximate.", "A shell's centre is the mean energy of the middle 80% of its filled states, over all its element's atoms, and its marks are the means around their 10% and 90% points. Its count includes its share of the bonds, so a formally empty shell has one too.", "In our tests against measurement (in arXiv:1505.05245 and arXiv:2007.11150), r²SCAN put the d states of Zn and Cd 1.6 to 3.2 eV too high.", "Energies are from the Fermi level, and states are counted down to −12 eV, or −17 for Zn 3d. A shell may have gaps between its marks, so its centre is a mean and needn't be a level. Weight in a distant band can pull a mark far out, and the centre too.", "Densities of states are of both spins, and are converged to about 5%, except beside narrow peaks and in dips. Those at the Fermi level are averaged over about 0.1 eV, so beside a steep edge they take in its tail.", "The remaining notes are on the crystal's structure and ground state.", "r²SCAN can give a metal moments that are too large, or that the real one lacks, and can choose the wrong order."], "caution": "Some of these results are doubtful; see the notes after them.", "values": {"filled_shells": {"Mn 3d": {"electrons_per_atom": 6.2, "centre_eV": -2.45, "lower_mark_eV": -4.6, "upper_mark_eV": -0.7}, "Zn 3d": {"electrons_per_atom": 10.0, "centre_eV": -7.89, "lower_mark_eV": -8.6, "upper_mark_eV": -7.3}}, "states_at_the_fermi_level_per_eV_per_atom": 0.21, "mean_states_per_eV_per_atom_in_ranges_from_the_fermi_level": {"−1.5 to 0 eV": 0.29, "−0.3 to 0 eV": 0.23, "0 to 0.3 eV": 0.27, "0 to 1.5 eV": 0.3}, "shares_at_the_fermi_level_percent": {"Mn 3d": 27, "Zn 3d": 2, "the rest": 70}, "states_at_the_fermi_level_per_eV_per_atom_of_its_element": {"Mn 3d": 0.82, "Zn 3d": 0.006}}, "structure": {"cell": {"a": 10.573, "b": 7.714, "c": 5.03, "beta": 100.21}, "sites": [["Mn", "2a", 0, 0, 0], ["Zn", "2c", 0, 0, 0.5], ["Zn", "4i", 0.2286, 0, 0.8788], ["Zn", "4i", 0.3853, 0, 0.5567], ["Zn", "8j", 0.0759, 0.2859, 0.8042], ["Zn", "8j", 0.176, 0.1852, 0.2996]], "relaxed_in": "r²SCAN", "starting_structure": "a calculated one from the Materials Project"}, "ground_state": {"method": "r²SCAN", "program": "our DFT code", "energy_above_hull_meV_per_atom": 11, "magnetic_order": "antiferromagnetic"}, "notes_on_the_results": {"notes": ["Within 1.5 eV of the Fermi level the density of states, per eV and atom and averaged over about 0.1 eV, is highest (0.35) at +0.45 eV. Within 1.5 eV of the Fermi level it is lowest (0.21) at the Fermi level.", "The rest of the states lies in shells that aren't named, such as most elements' outer s, or in no orbital, as between the atoms. At the Fermi level it is so large that the named shells are a poor description. Most metals' empty p shells aren't projected on, so their neighbours' counts and shares take in part of that weight.", "The remaining notes are on the crystal's structure and ground state.", "Learned potentials relaxed some other structures of this formula and put them higher, and DFT didn't calculate them, so one may still be lower."]}, "run_times": {"this_property": ["Our DFT code, r²SCAN single point with density of states (28 atoms, 6×6×6 k-mesh, 11×11×11 k-mesh for the density of states, spin-polarised): 4.6 min on 16 vCPUs (AMD EPYC)."]}}